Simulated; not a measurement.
{"formula": "MnPt12Zn3", "space_group": "P4/mmm", "property": "orbital make-up of the electronic states", "method": {"name": "r²SCAN, with Löwdin's projections of the states", "program": "our DFT code", "known_error": "In our tests on 61 crystals, our DFT code and VASP agreed within 0.05 eV on a centre and 1 point on a share nine times in ten, but another choice of orbitals often changes a share by 10 to 60% of itself, and typically moves a centre by 0.1 eV, or by 0.3 for an early metal's d and 0.7 for a metal's p."}, "notes": ["Our DFT code projects the states on free atoms' orbitals, made orthogonal by Löwdin's method, and our own script averages over energy, so counts and shares are approximate.", "A shell's centre is the mean energy of the middle 80% of its filled states, over all its element's atoms, and its marks are the means around their 10% and 90% points. Its count includes its share of the bonds, so a formally empty shell has one too.", "In our tests against measurement (in arXiv:1505.05245 and arXiv:2007.11150), r²SCAN put the d states of Zn and Cd 1.6 to 3.2 eV too high.", "Energies are from the Fermi level, and states are counted down to −12 eV, or −17 for Zn 3d. A shell may have gaps between its marks, so its centre is a mean and needn't be a level. Weight in a distant band can pull a mark far out, and the centre too.", "Densities of states are of both spins, and are converged to about 5%, except beside narrow peaks and in dips. Those at the Fermi level are averaged over about 0.1 eV, so beside a steep edge they take in its tail.", "The rest of the states lies in shells that aren't named, such as most elements' outer s, or in no orbital, as between the atoms. Most metals' empty p shells aren't projected on, so their neighbours' counts and shares take in part of that weight.", "These states are calculated without spin–orbit coupling, which would split Pt 5d.", "The remaining notes are on the crystal's structure and ground state.", "r²SCAN can give a metal moments that are too large, or that the real one lacks, and can choose the wrong order."], "caution": "The crystal's structure or ground state is in some doubt; see the notes after the results.", "values": {"filled_shells": {"Mn 3d": {"electrons_per_atom": 5.5, "centre_eV": -2.91, "lower_mark_eV": -5.3, "upper_mark_eV": -0.9}, "Pt 5d": {"electrons_per_atom": 9.0, "centre_eV": -3.39, "lower_mark_eV": -6.0, "upper_mark_eV": -1.0}, "Zn 3d": {"electrons_per_atom": 10.0, "centre_eV": -7.14, "lower_mark_eV": -7.5, "upper_mark_eV": -5.8}}, "states_at_the_fermi_level_per_eV_per_atom": 0.77, "mean_states_per_eV_per_atom_in_ranges_from_the_fermi_level": {"−1.5 to 0 eV": 0.96, "−0.3 to 0 eV": 0.74, "0 to 0.3 eV": 0.78, "0 to 1.5 eV": 0.35}, "shares_at_the_fermi_level_percent": {"Pt 5d": 80, "Mn 3d": 2, "the rest": 18}, "states_at_the_fermi_level_per_eV_per_atom_of_its_element": {"Mn 3d": 0.26, "Pt 5d": 0.82, "Zn 3d": 0.015}}, "structure": {"cell": {"a": 3.9, "c": 15.574}, "sites": [["Mn", "1a", 0, 0, 0], ["Pt", "1c", 0.5, 0.5, 0], ["Pt", "1d", 0.5, 0.5, 0.5], ["Pt", "2h", 0.5, 0.5, 0.25], ["Pt", "4i", 0, 0.5, 0.1253], ["Pt", "4i", 0, 0.5, 0.3751], ["Zn", "1b", 0, 0, 0.5], ["Zn", "2g", 0, 0, 0.2513]], "relaxed_in": "r²SCAN", "starting_structure": "a calculated one from the Alexandria database"}, "ground_state": {"method": "r²SCAN", "program": "our DFT code", "energy_above_hull_meV_per_atom": 0, "magnetic_order": "ferromagnetic", "kind_of_order_is_decided_in_this_method": false}, "notes_on_the_results": {"notes": ["Within 1.5 eV of the Fermi level the density of states, per eV and atom and averaged over about 0.1 eV, is highest (1.53) at the lower end of that range. Within 1.5 eV of the Fermi level it is lowest (0.093) at +1.45 eV.", "The remaining notes are on the crystal's structure and ground state.", "The magnetic order is undecided, since the lowest states are too close to rank with confidence."]}, "run_times": {"this_property": ["Our DFT code, r²SCAN single point with density of states (16 atoms, 243 k-points, 1,445-point k-mesh for the density of states, spin-polarised): 84 s on 16 vCPUs (AMD EPYC)."]}}